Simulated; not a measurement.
{"property": "XPS core-level shifts at a defect", "host": "wurtzite GaN", "formula": "GaN", "space_group": "P6_3mc", "defect": "S on a site of N next to an interstitial H", "symbol": "S_N–H_i(0)", "charge": 0, "series": ["Core-level shifts of S in wurtzite GaN", "Core-level shifts of the host's atoms around a guest on a site of N next to an interstitial H in wurtzite GaN"], "method": "Every value is calculated by DFT, and not measured, in the plane-wave PAW program VASP 6.6.1. The cell has 156 sites, on a lattice from r²SCAN in our DFT code, with one mean-value k-point, a cutoff of 410 eV, a finer grid for the density than usual and the PAW files Ga_d_GW, H, N and S_GW. The start is the lowest state of this charge in an earlier search of many sites, shapes and spins, in r²SCAN and HSE06. Its relaxation is in the meta-GGA r²SCAN, as a closed shell. That state's bonds, charges and core levels are used to choose at most three atoms, within 5.5 Å of the defect. On that structure, r²SCAN, the screened hybrid HSE06 and the GGA PBEsol give each one's binding energy as the difference of two total energies (ΔSCF), without and with a whole core hole. Its electron leaves the cell, the valence electrons relax, and the atoms and the other core electrons are held. The hole has no spin, and there is no spin–orbit coupling. Such an energy holds a constant of the PAW file, so only its shift is given, from a reference in the same supercell. Our own code aligns each cell with the perfect one by its far atoms' core levels, and takes out the potential of a charged defect's images, as Kumagai and Oba's point charges (Phys. Rev. B 89, 195205) in the crystal's calculated static permittivity. Bader charges are from critic2, with the smooth valence density summed in the whole density's basins, so they can differ from all-electron ones. The warm-ups start from neutral atoms' density, which in a charged cell draws a harmless warning from VASP's mixer (BRMIX).", "definitions": "A positive shift is to a higher binding energy. It's that between two peaks of one sample, with one Fermi level, in the limit of few defects. A defect that moves the Fermi level also moves all the peaks together, which isn't counted. A charged defect's own potential is counted, with no screening by free carriers or by a nearby defect of the other sign. The initial-state part is from the Kohn–Sham core level in the ground state, and the screening part is the rest, which is negative where the electrons screen the hole better than at the reference. The final state is the one that an SCF with a closed shell reached, and there are no satellites, widths or intensities. Few atoms lie beside a dilute defect, so a shift doesn't show that its peak could be seen. A small v is a vacancy.", "lab_check": "This method missed its lab check, whose mark was a mean miss of 25%. On 36 shifts of a host's atom with one or two known bonds changed, r²SCAN's mean miss was 0.63 eV, or 56% of the measured shifts' mean size (59% in HSE06 and 52% in PBEsol). Of the 34 that were measured at 0.3 eV or more, it gave 33 the right sign and 1 almost no shift, but it gave the smaller shift of Si–H in silicon the wrong sign. All are lines of O, C, Si, Ge or As, so no metal's line was checked, and none was measured at a lone defect in a bulk crystal. They are of the same bond at a surface, at an interface or in a film, where its strain, screening and charge differ. Our shift was too large in 13 of the 14 where our defect was charged (mostly O–H), and too small in 15 of the 22 where it was neutral. On 6 shifts between two forms of a guest, mostly in heavily doped or implanted samples, r²SCAN's mean miss was 2.55 eV (89%), with every sign right. Most of that miss is from two shifts in SiO₂ between forms of opposite charge, which it made about 2.5 times too large.", "known_error": "In our tests in r²SCAN, a cell about twice as large moved 35 shifts at 16 charged defects by a mean 0.02 eV (1.5% of their mean size) and at most 0.08, and 12 shifts at 6 neutral ones by a mean 0.04 eV (6%) and at most 0.15, at a deep defect in silicon. A cutoff of 600 eV with harder PAW files for the light elements moved 20 shifts by a mean 0.01 eV (0.7%). Like atoms' core levels in the perfect cells differ by up to 0.04 eV, and mostly by under 0.01, so a shift of under 0.1 eV means little. Searching 61 defects again, with three times the random moves, found a lower state at 7 of their 183 stable charges (4%).", "notes": ["H has no core level.", "In our tests on a few gas molecules, the frozen core of this PAW file for S made S 2p shifts about 6% larger than all-electron ΔSCF's in PySCF."], "lines": [{"line": "S 2p", "atom": "S1", "which": "the defect's own S", "neighbours_in_r²SCAN": "4 Ga at 2.24 to 2.35 Å", "Bader_charge_in_r²SCAN_e": -1.02, "against": "the line of S_N(+1) in the same crystal", "shift_eV": {"r²SCAN": -0.56, "HSE06": -0.57, "PBEsol": -0.55}, "agreement_between_methods": "The three methods agree on the sign. They span 0.02 eV, or 4% of their mean size.", "parts_in_r²SCAN_eV": {"initial_state": -0.52, "screening": -0.04}, "alignment_and_images_included_in_r²SCAN_eV": -0.32, "reference_sites_in_r²SCAN": [{"neighbours": "4 Ga at 2.25 to 2.27 Å", "Bader_charge_e": -1.02}]}, {"line": "Ga 2p", "atom": "Ga3", "which": "the Ga whose bonds the defect changes most, or one of several such, which is on or near a site of its own, 1.6 Å from the nearest part of the defect", "neighbours_in_r²SCAN": "1 H at 1.61 Å, 3 N at 1.95 to 1.96 Å and 1 S at 2.35 Å", "Bader_charge_in_r²SCAN_e": 1.55, "against": "the line of Ga in the perfect crystal", "shift_eV": {"r²SCAN": -0.39, "HSE06": -0.39, "PBEsol": -0.38}, "agreement_between_methods": "The three methods agree on the sign. They span 0.01 eV, or 3% of their mean size.", "parts_in_r²SCAN_eV": {"initial_state": -0.21, "screening": -0.18}, "alignment_and_images_included_in_r²SCAN_eV": 0.08, "reference_sites_in_r²SCAN": [{"neighbours": "4 N at 1.95 Å", "Bader_charge_e": 1.61}]}, {"line": "N 1s", "atom": "N13", "which": "of the N at and around the defect, the one with the largest initial-state shift, which is on or near a site of its own, 2.4 Å from the nearest part of the defect", "neighbours_in_r²SCAN": "4 Ga at 1.91 to 1.97 Å", "Bader_charge_in_r²SCAN_e": -1.61, "against": "the line of N in the perfect crystal", "shift_eV": {"r²SCAN": -0.39, "HSE06": -0.4, "PBEsol": -0.37}, "agreement_between_methods": "The three methods agree on the sign. They span 0.03 eV, or 8% of their mean size.", "parts_in_r²SCAN_eV": {"initial_state": -0.37, "screening": -0.02}, "alignment_and_images_included_in_r²SCAN_eV": 0.08, "reference_sites_in_r²SCAN": [{"neighbours": "4 Ga at 1.95 Å", "Bader_charge_e": -1.61}]}], "structure_in_r²SCAN": {"shape": "One S lies on a 4-fold site of N, with 4 Ga at 2.24 to 2.35 Å. One H lies between the sites, with 3 Ga at 1.61 to 1.90 Å. Those two atoms are 3.96 Å apart.", "largest_force_eV_per_Å": 0.03, "triplet_above_the_closed_shell_at_this_structure_and_k_point_eV": 2.7, "nearest_and_most_shifted_atoms": {"columns": "atom, x, y and z (Å from the defect's middle), Bader charge (e), and initial-state shift (eV; Ga 2p, N 1s and S 2p) from its own site in the perfect crystal, or for one of the defect's own atoms from its reference", "rows": ["S1 -1.608 -0.926 -0.693 -1.02 -0.52", "H2 1.608 0.926 0.693 -0.54 –", "Ga3 0.309 0.176 0.097 +1.55 -0.21", "Ga4 3.096 -0.007 -0.036 +1.63 -0.25", "Ga5 1.544 2.682 -0.034 +1.63 -0.26", "N6 3.153 -0.076 1.946 -1.60 -0.19", "N7 1.510 2.770 1.946 -1.59 -0.20", "Ga8 -1.672 -3.049 0.031 +1.55 +0.50", "Ga9 -3.482 0.077 0.032 +1.55 +0.51", "Ga10 -1.667 -0.960 -2.953 +1.56 +0.47", "N11 3.173 1.830 -0.754 -1.61 -0.37", "N12 -0.109 -0.062 1.997 -1.60 -0.17", "N13 -0.107 1.880 -0.760 -1.61 -0.37", "N14 1.577 -1.038 -0.761 -1.61 -0.36", "Ga15 3.091 1.786 2.531 +1.62 -0.03", "Ga16 1.527 -0.966 2.563 +1.61 -0.02"]}, "references": {"S_N(+1)": "One S lies on a 4-fold site of N, with 4 Ga at 2.25 to 2.27 Å."}, "primitive_cell_Å": ["3.1839 0.0000 0.0000", "-1.5920 2.7574 0.0000", "0.0000 0.0000 5.1846"], "supercell_matrix": [[3, -1, 1], [-2, -3, 2], [1, -2, -2]], "nearest_image_Å": 12.6}, "run_times": ["r²SCAN relaxation in VASP, with core levels and a triplet's single point, 2 runs (156 to 157 atoms): 1,177 to 1,252 s each on 16 vCPUs (AMD EPYC).", "r²SCAN relaxation of the perfect cell in VASP, with core levels (156 atoms): 701 s on 16 vCPUs (AMD EPYC).", "r²SCAN single point in VASP, and its Bader charges in critic2, 3 runs (156 to 157 atoms): 447 to 805 s each on 16 vCPUs (AMD EPYC, Intel Xeon).", "r²SCAN single points without a core hole and with each, in VASP, from a semilocal warm-up, 4 runs (156 to 157 atoms): 970 to 1,799 s each on 16 vCPUs (AMD EPYC).", "HSE06 single point without a core hole, in VASP, from a semilocal warm-up, 3 runs (156 to 157 atoms): 2,156 to 3,015 s each on 16 vCPUs (AMD EPYC, Intel Xeon).", "HSE06 single point with a core hole, in VASP, from a semilocal warm-up, 6 runs (156 to 157 atoms): 1,786 to 3,455 s each on 16 vCPUs (AMD EPYC, Intel Xeon).", "PBEsol single points without a core hole and with each, in VASP, from a semilocal warm-up, 4 runs (156 to 157 atoms): 486 to 1,619 s each on 16 vCPUs (AMD EPYC, Intel Xeon).", "PBEsol single point without a core hole, in VASP, from a semilocal warm-up (156 atoms): 181 s on 16 vCPUs (Intel Xeon)."]}